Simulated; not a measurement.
{"material": "Pt5Se4", "space_group": "P2_1/c (14)", "method": "Plane-wave PAW DFT in our DFT code, on a perfect, fully ordered crystal, which may really be disordered, or stable only at another pressure or temperature. The main method, r²SCAN, relaxed it at 0 K within its space group, and searched its primitive cell for a lower electronic or magnetic state. Its Fermi surface is in r²SCAN, PBEsol, LAK (the meta-GGA of Lebeda, Aschebrock and Kümmel), HSE06 and r²SCAN with spin–orbit coupling, all from that structure and any moments, with no further search. Spin–orbit coupling is left out unless it's named. The interpolated bands were cut into sheets at a row of energies, for a thermal mean at 295 K, and Chambers's formula was summed over the electrons' semiclassical orbits on them, without magnetic breakdown. Except in any section on phonons, the scattering isn't calculated. Every state is assumed to have either the same mean free path λ or the same relaxation time, whose size then cancels from the weak-field Hall coefficient. In r²SCAN, PBEsol, LAK and r²SCAN with spin–orbit coupling the sheets are the program's coarser ones, since the run with the usual ones failed. The Hall tensors for assumed scattering in r²SCAN, PBEsol, LAK and r²SCAN with spin–orbit coupling, at 295 K, and any bands' parts of them, come instead from further runs, in which our own code summed the weak-field limit of Chambers's formula over the sheets' triangles, with no orbits. Those sheets were cut at the usual accuracy, though in PBEsol, LAK and r²SCAN with spin–orbit coupling without the program's optional refinement.", "definitions": "The Hall tensor R is that of E = (R B) × J, and is negative for electrons. Its mean is a third of its trace. The Hall density is 1/|eR|, from that mean, and counts the carriers only for a single round pocket. ρλ is the resistivity times an equal path, and its mean is that of the mean conductivity. The Hall mobility is the size of the mean R over the mean resistivity, so in an anisotropic metal it mixes directions. It's left out where the anisotropy is extreme, or puts it above the mobility for every choice of axes. The ballistic conductance is per area of the named plane. x lies along a, y in the plane of a and b, and z at right angles to both.", "tests": "Our tests, as shares of a Hall tensor's largest component (or of 0.5e-10 m³/C, if that is more), for assumed scattering: in the main method, finer meshes and sheets moved about 4,000 metals' tensors at 0 K by a median 0.3%, about one in 100 by over 10%, and the worst by 56%. Our own sum over the triangles stands in for the orbits where the usual sheets failed, where ρλ differs over tenfold between directions, or where the tensors at 0 and 295 K lie very far apart. In PBEsol, VASP with BoltzTraP2 repeated 131 cells of up to 8 atoms within a median 2.5% for equal paths and 5% for equal times, though a tenth were over about 20% off, and the worst 73%. The finer settings moved the mean transverse magnetoresistance at 100 T nm by a median 0.3% of itself and up to 20%, where it's over 0.001%. HSE06's k-mesh is twice as coarse as the others', and neither it nor the phonons' meshes were tested.", "lab_check": "Our Hall coefficients missed their lab check, which was fixed beforehand for equal paths. In 15 nonmagnetic compounds at room temperature, two of them silicides and none an aluminide, the main method's differed from the measured ones by a median 59%, with one sign wrong, and 5 of 14 elements' signs were wrong too. For equal times the compounds' differed by 57%, with no sign wrong. With the phonons' own scattering they differed by 39%, with no sign wrong, in the 14 that gave a value. Most of the measurements are of films or were read off figures, and three doubtful ones were left out. Other studies of three of our worst misses, which we looked for only afterwards, differ from those used by up to tenfold and lie nearer to ours, so these figures may overstate our errors up to twofold.", "doubts": ["Some of these results are doubtful; see the notes after them."], "with_the_phonons'_scattering": "Its phonons weren't calculated, so its stability is unchecked too.", "Hall_coefficient_at_295_K_for_assumed_scattering_1e-10_m3_C": {"r²SCAN": {"equal_mean_free_paths": {"xx": 7.32, "xz": -0.297, "yy": -1.3, "zx": -0.113, "zz": 1.87, "mean": 2.63}, "equal_relaxation_times": {"xx": 5.53, "xz": -1.4, "yy": -2.45, "zx": -0.691, "zz": 0.597, "mean": 1.23}}, "PBEsol": {"equal_mean_free_paths": {"xx": 8.08, "xz": 0.128, "yy": -0.339, "zx": 0.272, "zz": 0.747, "mean": 2.83}, "equal_relaxation_times": {"xx": 6.26, "xz": -0.897, "yy": -1.48, "zx": -0.425, "zz": 0.264, "mean": 1.68}}, "LAK": {"equal_mean_free_paths": {"xx": 6.51, "xz": -0.448, "yy": -2.04, "zx": -0.259, "zz": 2.45, "mean": 2.3}, "equal_relaxation_times": {"xx": 4.64, "xz": -1.74, "yy": -3.18, "zx": -0.859, "zz": 0.783, "mean": 0.745}}, "HSE06": {"equal_mean_free_paths": {"xx": 5.72, "xz": -0.199, "yy": -2.71, "zx": -0.126, "zz": 1.46, "mean": 1.49}, "equal_relaxation_times": {"xx": 4.55, "xz": -1.35, "yy": -4.14, "zx": -0.74, "zz": 0.767, "mean": 0.394}}, "r²SCAN with spin–orbit coupling": {"equal_mean_free_paths": {"xx": 5.88, "xz": -0.555, "yy": -2.58, "zx": -0.447, "zz": -0.352, "mean": 0.982}, "equal_relaxation_times": {"xx": 4.35, "xz": -2.29, "yy": -2.04, "zx": -1.44, "zz": -1.55, "mean": 0.252}}}, "its_mean_for_equal_paths": {"sign": "All 5 methods with a value have it positive, though they share that assumption.", "range_across_methods_1e-10_m3_C": 1.85, "as_percent_of_their_mean_size": 90.0}, "from_that_mean": {"r²SCAN": {"sign": "as of holes", "Hall_density_1e22_per_cm3": 2.37, "Hall_density_per_atom": 0.446, "Hall_mobility_for_each_nm_of_path_cm2_V_s": 1.1}, "PBEsol": {"sign": "as of holes", "Hall_density_1e22_per_cm3": 2.2, "Hall_density_per_atom": 0.414, "Hall_mobility_for_each_nm_of_path_cm2_V_s": 1.2}, "LAK": {"sign": "as of holes", "Hall_density_1e22_per_cm3": 2.71, "Hall_density_per_atom": 0.509, "Hall_mobility_for_each_nm_of_path_cm2_V_s": 0.948}, "HSE06": {"sign": "as of holes", "Hall_density_1e22_per_cm3": 4.18, "Hall_density_per_atom": 0.785, "Hall_mobility_for_each_nm_of_path_cm2_V_s": 0.609}, "r²SCAN with spin–orbit coupling": {"sign": "as of holes", "Hall_density_1e22_per_cm3": 6.36, "Hall_density_per_atom": 1.19, "Hall_mobility_for_each_nm_of_path_cm2_V_s": 0.334}}, "by_band_in_r²SCAN_for_equal_paths": {"about": "The bands near the Fermi level, upwards in energy, but for those with next to no part. Two that a screw axis sticks together on a face of the zone count as one.", "bands": [{"percent_of_the_conductivity": 48.5, "part_of_the_mean_Hall_coefficient_1e-10_m3_C": 9.97}, {"percent_of_the_conductivity": 51.5, "part_of_the_mean_Hall_coefficient_1e-10_m3_C": -7.34}]}, "magnetoresistance": {"about": "The rise of the resistivity in a field, in % and to no finer than 0.001, for equal paths. It depends only on the field times the path. A mean is over fields and currents along x, y and z. These values have no lab check.", "transverse_mean": {"r²SCAN": {"100 T nm": 4.2, "1000 T nm": 93.0}, "PBEsol": {"100 T nm": 4.5, "1000 T nm": 100.0}, "LAK": {"100 T nm": 3.8, "1000 T nm": 88.0}, "HSE06": {"100 T nm": 3.5, "1000 T nm": 82.0}, "r²SCAN with spin–orbit coupling": {"100 T nm": 3.2, "1000 T nm": 88.0}}, "longitudinal_mean": {"r²SCAN": {"100 T nm": 2.9, "1000 T nm": 50.0}, "PBEsol": {"100 T nm": 3.0, "1000 T nm": 50.0}, "LAK": {"100 T nm": 2.7, "1000 T nm": 49.0}, "HSE06": {"100 T nm": 2.4, "1000 T nm": 47.0}, "r²SCAN with spin–orbit coupling": {"100 T nm": 2.0, "1000 T nm": 44.0}}, "in_r²SCAN_at_100_T_nm": {"field along x": {"current along x": 3.2, "current along y": 3.3, "current along z": 3.5}, "field along y": {"current along x": 5.0, "current along y": 3.1, "current along z": 3.3}, "field along z": {"current along x": 5.7, "current along y": 4.2, "current along z": 2.3}}}, "Fermi_surface": {"r²SCAN": {"rho_lambda_1e-16_ohm_m2": {"xx": 22.6, "xz": -0.62, "yy": 21.9, "zx": -0.62, "zz": 28.3, "mean": 24.0}, "mean_speed_1e5_m_s": 5.51, "ballistic_conductance_1e15_S_m2": {"(001)": 0.266, "(100)": 0.327, "(010)": 0.347, "(110)": 0.316, "(101)": 0.326, "(011)": 0.333, "(111)": 0.308}}, "PBEsol": {"rho_lambda_1e-16_ohm_m2": {"xx": 22.4, "xz": -0.608, "yy": 21.7, "zx": -0.608, "zz": 27.7, "mean": 23.6}, "mean_speed_1e5_m_s": 5.32, "ballistic_conductance_1e15_S_m2": {"(001)": 0.273, "(100)": 0.33, "(010)": 0.351, "(110)": 0.321, "(101)": 0.33, "(011)": 0.337, "(111)": 0.313}}, "LAK": {"rho_lambda_1e-16_ohm_m2": {"xx": 22.8, "xz": -0.628, "yy": 22.2, "zx": -0.628, "zz": 29.0, "mean": 24.3}, "mean_speed_1e5_m_s": 5.52, "ballistic_conductance_1e15_S_m2": {"(001)": 0.26, "(100)": 0.324, "(010)": 0.341, "(110)": 0.311, "(101)": 0.321, "(011)": 0.328, "(111)": 0.304}}, "HSE06": {"rho_lambda_1e-16_ohm_m2": {"xx": 23.2, "xz": -0.202, "yy": 22.3, "zx": -0.202, "zz": 29.0, "mean": 24.5}, "mean_speed_1e5_m_s": 6.4, "ballistic_conductance_1e15_S_m2": {"(001)": 0.259, "(100)": 0.317, "(010)": 0.338, "(110)": 0.31, "(101)": 0.314, "(011)": 0.326, "(111)": 0.302}}, "r²SCAN with spin–orbit coupling": {"rho_lambda_1e-16_ohm_m2": {"xx": 27.7, "xz": -0.139, "yy": 28.5, "zx": -0.139, "zz": 32.4, "mean": 29.4}, "mean_speed_1e5_m_s": 4.52, "ballistic_conductance_1e15_S_m2": {"(001)": 0.227, "(100)": 0.265, "(010)": 0.265, "(110)": 0.253, "(101)": 0.263, "(011)": 0.262, "(111)": 0.25}}}, "at_0_K": {"Hall_coefficient_1e-10_m3_C": {"r²SCAN": {"equal_mean_free_paths": {"xx": 6.78, "xz": -0.346, "yy": -0.468, "zx": -0.22, "zz": 4.82, "mean": 3.71}, "equal_relaxation_times": {"xx": 5.24, "xz": -1.02, "yy": -2.99, "zx": -0.496, "zz": 0.75, "mean": 0.998}}}, "largest_change_of_a_component_with_finer_meshes_and_sheets_in_r²SCAN": {"equal_mean_free_paths": {"1e-10_m3_C": 0.015, "percent_of_the_largest_component": 0.2}, "equal_relaxation_times": {"1e-10_m3_C": 0.014, "percent_of_the_largest_component": 0.3}}}, "copper_calculated_likewise": {"Hall_coefficient_at_295_K_1e-10_m3_C": {"with_the_phonons'_scattering": {"r²SCAN": -0.399, "PBEsol": -0.389, "RPBE": -0.477}, "equal_mean_free_paths": {"r²SCAN": -0.357, "PBEsol": -0.358, "LAK": -0.35, "HSE06": -0.375}, "equal_relaxation_times": {"r²SCAN": -0.452, "PBEsol": -0.453, "LAK": -0.444, "HSE06": -0.472}}, "transverse_magnetoresistance_at_100_T_nm_percent": {"r²SCAN": 0.027, "PBEsol": 0.027, "LAK": 0.027, "HSE06": 0.028}}, "structure_in_r²SCAN": {"conventional_cell": {"lengths_A": [6.6151, 4.6535, 11.2117], "angles_deg": [90.0, 101.57, 90.0]}, "primitive_vectors_A": [[6.6151, 0.0, 0.0], [0.0, 4.6535, 0.0], [-2.2488, 0.0, 10.9838]], "fractional_sites": [["Pt", 0.0, 0.0, 0.0], ["Pt", 0.0, 0.5, 0.5], ["Pt", 0.2229, 0.1617, 0.6725], ["Pt", 0.7771, 0.6617, 0.8275], ["Pt", 0.7771, 0.8383, 0.3275], ["Pt", 0.2229, 0.3383, 0.1725], ["Pt", 0.3315, 0.6682, 0.0022], ["Pt", 0.6685, 0.1682, 0.4978], ["Pt", 0.6685, 0.3318, 0.9978], ["Pt", 0.3315, 0.8318, 0.5022], ["Se", 0.0887, 0.1354, 0.3619], ["Se", 0.9113, 0.6354, 0.1381], ["Se", 0.9113, 0.8646, 0.6381], ["Se", 0.0887, 0.3646, 0.8619], ["Se", 0.486, 0.5396, 0.3558], ["Se", 0.514, 0.0396, 0.1442], ["Se", 0.514, 0.4604, 0.6442], ["Se", 0.486, 0.9604, 0.8558]]}, "notes_on_the_results": {"doubts": ["In HSE06 the program warned of a possible lower state, with a gap or unpaired spins, though true metals can get that warning too. None was searched for.", "In r²SCAN its bands' parts of the mean Hall coefficient for equal paths nearly cancel, so unequal scattering could change even its sign."]}, "run_times": ["r²SCAN relaxation of the crystal, with a search for lower electronic states, in our DFT code (18 atoms): 1,478 s on 32 vCPUs (Intel Xeon).", "r²SCAN Fermi sheets at 295 K, with their orbits in a magnetic field, in our DFT code, in which at least one calculation stopped for want of memory: 339 s on 16 vCPUs (Intel Xeon).", "r²SCAN Fermi sheets at 295 K, with their orbits in a magnetic field, in our DFT code (18 atoms): 202 s on 16 vCPUs (Intel Xeon).", "r²SCAN Fermi sheets at 0 K, with their orbits in a magnetic field, in our DFT code, 2 runs (18 atoms): 65 to 338 s each on 16 vCPUs (AMD EPYC, Intel Xeon).", "PBEsol Fermi sheets at 295 K, with their orbits in a magnetic field, in our DFT code, in which at least one calculation stopped for want of memory: 347 s on 16 vCPUs (Intel Xeon).", "PBEsol Fermi sheets at 295 K, with their orbits in a magnetic field, in our DFT code (18 atoms): 219 s on 16 vCPUs (Intel Xeon).", "LAK Fermi sheets at 295 K, with their orbits in a magnetic field, in our DFT code, in which at least one calculation stopped for want of memory: 283 s on 16 vCPUs (AMD EPYC).", "LAK Fermi sheets at 295 K, with their orbits in a magnetic field, in our DFT code (18 atoms): 257 s on 16 vCPUs (Intel Xeon).", "HSE06 Fermi sheets at 295 K, with their orbits in a magnetic field, in our DFT code (18 atoms): 1,594 s on 16 vCPUs (Intel Xeon).", "r²SCAN with spin–orbit coupling Fermi sheets at 295 K, with their orbits in a magnetic field, in our DFT code, in which at least one calculation stopped for want of memory, 2 runs: 151 to 445 s each on 16 vCPUs (AMD EPYC, Intel Xeon).", "r²SCAN with spin–orbit coupling Fermi sheets at 295 K, with their orbits in a magnetic field, in our DFT code (18 atoms): 193 s on 32 vCPUs (Intel Xeon).", "r²SCAN Fermi sheets at 295 K, for the sum over their triangles, in our DFT code (18 atoms): 1,106 s on 16 vCPUs (AMD EPYC 9755).", "PBEsol Fermi sheets at 295 K, for the sum over their triangles, in our DFT code (18 atoms): 254 s on 16 vCPUs (Intel Xeon).", "LAK Fermi sheets at 295 K, for the sum over their triangles, in our DFT code (18 atoms): 85 s on 16 vCPUs (AMD EPYC).", "r²SCAN with spin–orbit coupling Fermi sheets at 295 K, for the sum over their triangles, in our DFT code, in which at least one calculation stopped for want of memory: 196 s on 16 vCPUs (AMD EPYC).", "r²SCAN with spin–orbit coupling Fermi sheets at 295 K, for the sum over their triangles, in our DFT code (18 atoms): 593 s on 32 vCPUs (Intel Xeon)."]}